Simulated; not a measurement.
{"formula": "Ba2CdGa7", "space_group": "P-4m2", "property": "orbital make-up of the electronic states", "method": {"name": "r²SCAN, with Löwdin's projections of the states", "program": "our DFT code", "known_error": "In our tests on 61 crystals, our DFT code and VASP agreed within 0.05 eV on a centre and 1 point on a share nine times in ten, but another choice of orbitals often changes a share by 10 to 60% of itself, and typically moves a centre by 0.1 eV, or by 0.3 for an early metal's d and 0.7 for a metal's p."}, "notes": ["Our DFT code projects the states on free atoms' orbitals, made orthogonal by Löwdin's method, and our own script averages over energy, so counts and shares are approximate.", "A shell's centre is the mean energy of the middle 80% of its filled states, over all its element's atoms, and its marks are the means around their 10% and 90% points. Its count includes its share of the bonds, so a formally empty shell has one too.", "In our tests against measurement (in arXiv:1505.05245 and arXiv:2007.11150), r²SCAN put the d states of Zn and Cd 1.6 to 3.2 eV too high.", "Energies are from the Fermi level, and states are counted down to −17 eV. A shell may have gaps between its marks, so its centre is a mean and needn't be a level. Weight in a distant band can pull a mark far out, and the centre too.", "Densities of states are of both spins, and are converged to about 5%, except beside narrow peaks and in dips. Those at the Fermi level are averaged over about 0.1 eV, so beside a steep edge they take in its tail.", "The rest of the states lies in shells that aren't named, such as most elements' outer s, or in no orbital, as between the atoms. Most metals' empty p shells aren't projected on, so their neighbours' counts and shares take in part of that weight.", "The empty d shell of Ba is projected on for the shares, and not for the counts.", "The d shell of Ba is wide enough to take in part of the neighbours' states, so its weight at the Fermi level can be too high.", "These states are calculated without spin–orbit coupling, which would split Ba 5p."], "values": {"filled_shells": {"Ba 5p": {"electrons_per_atom": 5.9, "centre_eV": -13.62, "lower_mark_eV": -13.8, "upper_mark_eV": -12.4}, "Cd 4d": {"electrons_per_atom": 9.9, "centre_eV": -9.18, "lower_mark_eV": -9.4, "upper_mark_eV": -8.8}, "Ga 4s": {"electrons_per_atom": 1.2, "centre_eV": -6.29, "lower_mark_eV": -9.3, "upper_mark_eV": -2.4}, "Ga 4p": {"electrons_per_atom": 2.4, "centre_eV": -2.98, "lower_mark_eV": -8.5, "upper_mark_eV": -0.6}}, "states_at_the_fermi_level_per_eV_per_atom": 0.31, "mean_states_per_eV_per_atom_in_ranges_from_the_fermi_level": {"−1.5 to 0 eV": 0.43, "−0.3 to 0 eV": 0.29, "0 to 0.3 eV": 0.27, "0 to 1.5 eV": 0.32}, "shares_at_the_fermi_level_percent": {"Ga 4p": 64, "Ba 5d": 18, "Ga 4s": 10, "the rest": 7}, "states_at_the_fermi_level_per_eV_per_atom_of_its_element": {"Ba 5d": 0.28, "Cd 4d": 0.015, "Ga 4s": 0.045, "Ga 4p": 0.28}}, "structure": {"cell": {"a": 4.583, "c": 10.952}, "sites": [["Ba", "2g", 0, 0.5, 0.2569], ["Cd", "1a", 0, 0, 0], ["Ga", "1b", 0.5, 0.5, 0], ["Ga", "1c", 0.5, 0.5, 0.5], ["Ga", "1d", 0, 0, 0.5], ["Ga", "2g", 0, 0.5, 0.6258], ["Ga", "2g", 0, 0.5, 0.8637]], "relaxed_in": "r²SCAN", "starting_structure": "a calculated one from the Alexandria database"}, "ground_state": {"method": "r²SCAN", "program": "our DFT code", "energy_above_hull_meV_per_atom": 8, "magnetic_order": "none"}, "notes_on_the_results": {"notes": ["Within 1.5 eV of the Fermi level the density of states, per eV and atom and averaged over about 0.1 eV, is highest (0.59) at −1.05 eV. It stays above half of that from −2.68 to −0.33 eV, which reaches beyond those 1.5 eV. Within 1.5 eV of the Fermi level it is lowest (0.099) at +0.35 eV."]}, "run_times": {"this_property": ["Our DFT code, r²SCAN single point with density of states, 2 runs (10 atoms, 256 k-points, 1,176-point k-mesh for the density of states): 43 to 68 s each on 16 vCPUs (Intel Xeon).", "Of these, the runs added for the analysis of the shells (methods run: r²SCAN) used 11 vCPU-minutes.", "Of these, the runs added for the analysis of the Fermi level (methods run: r²SCAN) used 18 vCPU-minutes.", "A calculation may also rest on runs that weren't added for it."]}}